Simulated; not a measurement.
{"formula": "TaTc", "space_group": "Pm-3m", "property": "Seebeck coefficient against doping and temperature", "of": {"carriers": "electrons"}, "method": {"name": "Boltzmann equation at a constant relaxation time, on r²SCAN's bands with spin–orbit coupling", "program": "The DFT code and BoltzTraP2 26.3.1", "known_error": "In our tests on six undoped semimetals at 300 K, it had the wrong sign in four, and missed the measured coefficients by 9 to 177 μV/K. In later tests with the DFT code on ScAs and WSi₂, whose bands overlap by over 1 eV, it had the right signs, and missed their small coefficients by up to 7 μV/K. Our only test on a doped crystal whose bands overlap by over 0.1 eV in r²SCAN was Cu₃SbSe₄, which is really a semiconductor, and there it missed measured coefficients by up to 340 μV/K."}, "notes": ["Each mass is that of one parabolic band with as many electrons and the same conductivity or Seebeck coefficient. Those are of the electrons alone, and count the undoped crystal's own among them.", "While one sign of carrier conducts, the coefficient depends on how the relaxation time changes with energy, and not on its length. The second set of values has scattering in proportion to the density of states, which in doped crystals missed measurements by more, nearly always falling short, and sometimes had the wrong sign. Among undoped semimetals it had the measured sign in CoSi, NbP, NbAs, TaAs and ScAs, but on r²SCAN's bands not in Fe₂VAl.", "Doping only moves the Fermi level in the static crystal's bands, which is crude at 10²¹ per cm³. Phonon drag and polarons are left out, and whether the crystal can be so doped or so heated isn't calculated."], "caution": "Some of these results are doubtful; see the notes after them.", "structure": {"cell": {"a": 3.171}, "sites": [["Ta", "1a", 0, 0, 0], ["Tc", "1b", 0.5, 0.5, 0.5]], "relaxed_in": "r²SCAN", "starting_structure": "a measured one from the Crystallography Open Database"}, "values": {"net_doping_per_cm3": [1e+18, 1e+19, 1e+20, 1e+21], "seebeck_coefficient_microvolt_per_K": {"300 K": [3, 3, 3, 2], "600 K": [6, 6, 6, 5], "900 K": [9, 9, 8, 7]}, "seebeck_coefficient_with_scattering_by_density_of_states_microvolt_per_K": {"300 K": [1, 1, 1, 2], "600 K": [2, 2, 2, 4], "900 K": [2, 2, 2, 5]}, "conductivity_over_relaxation_time_1e18_per_ohm_m_s": {"300 K": [560, 560, 560, 550], "600 K": [560, 560, 560, 550], "900 K": [560, 560, 560, 550]}, "undoped_seebeck_coefficient_microvolt_per_K": {"300 K": 3, "600 K": 6, "900 K": 9}, "undoped_seebeck_coefficient_with_scattering_by_density_of_states_microvolt_per_K": {"300 K": 1, "600 K": 2, "900 K": 2}, "undoped_conductivity_over_relaxation_time_1e18_per_ohm_m_s": {"300 K": 560, "600 K": 560, "900 K": 560}, "undoped_carriers_of_each_sign_per_cm3": {"300 K": 3.8e+21, "600 K": 3.8e+21, "900 K": 3.8e+21}, "fermi_level_above_the_conduction_band_bottom_eV": {"300 K": [0.7, 0.7, 0.7, 0.77], "600 K": [0.7, 0.7, 0.71, 0.77], "900 K": [0.7, 0.7, 0.71, 0.77]}, "conductivity_mass_in_electron_masses": {"300 K": [0.46, 0.46, 0.46, 0.48], "600 K": [0.46, 0.46, 0.46, 0.48], "900 K": [0.46, 0.46, 0.46, 0.49]}, "seebeck_mass_in_electron_masses": {"300 K": [0.6, 0.6, 0.61, 0.66], "600 K": [0.57, 0.57, 0.58, 0.63], "900 K": [0.58, 0.58, 0.58, 0.62]}, "overlap_of_these_bands_eV": 2.15}, "ground_state": {"method": "r²SCAN", "program": "dft", "energy_above_hull_meV_per_atom": 0, "magnetic_order": "none"}, "notes_on_the_results": {"notes": ["The undoped crystal's own electrons and holes change the coefficient by 10 μV/K or more up to 10²¹ per cm³ at 300 K, up to 10²¹ at 600 K and up to 10²¹ at 900 K, and the second set's often at heavier doping and lower temperature too. Those values, of which some even have their sign reversed, hang on the overlap, and on giving electrons and holes the same relaxation time. HSE06 gives these bands no gap.", "The bands have an overlap of 2.15 eV, against an overlap of 1.92 eV without spin–orbit coupling. A narrow gap or an overlap can change much with the method, and these results with it.", "Within 0.3 eV of their bottom, the conduction bands have minima at a point near k = (0.49, 0.06, 0.06) (12 valleys). Here k is in the reciprocal axes of the conventional cell. Valleys with a barrier of under 15 meV between them count as one.", "BoltzTraP2 interpolated the bands from 805 k-points that symmetry leaves distinct, and misses further points in and around the overlap by about 1 meV.", "If the real crystal has a gap, even HSE06 may leave it too narrow or closed, since the structure was relaxed without one, which can move the bonds that set it.", "The undoped values hang on the overlap, and the coefficient above all on the assumption that electrons and holes have the same relaxation time.", "No doping that was calculated gives the coefficient the carriers' own sign, so they have no power factor."]}, "run_times": {"this_property": ["r²SCAN+SOC single point with band energies, 4 runs (2 atoms, 1,458 k-points): from 8 s (bands at 60 k-points) to 12 s (bands at 273 k-points) on 4 vCPUs (AMD EPYC), summing to 41 s.", "BoltzTraP2, band interpolation and Boltzmann transport (2 atoms, 7 bands, 805 irreducible k-points): 87 s on 4 vCPUs (AMD EPYC).", "BoltzTraP2, band interpolation and search for valleys (2 atoms, 7 bands, 805 irreducible k-points): 74 s on 4 vCPUs (AMD EPYC).", "Together these used 13 vCPU-minutes."]}}